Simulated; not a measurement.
{"material": "amorphous SiO₂/largely crystalline HfO₂ with an oxide layer of 75% Na and 25% Dy", "family": "dipole layers between amorphous silica and largely crystalline hafnia", "design": {"dopant": "Na", "codopant": "Dy", "share": 25}, "added_cations_1e14_per_cm2": {"Dy": 1.81, "Na": 5.44}, "method": "Learned potentials made this structure. NEP89 quenched the two films, and PET-MAD relaxed them, and then, with every mass set to 25 u, melted the middle of the stack at 5000 K, held it at 3200 K for 4.5 ps, cooled it to 1400 K in 9 ps and then to 100 K, and relaxed it. r²SCAN in our DFT code at 500 eV (PAW, Γ point, dipole correction) then relaxed it for up to 12 steps, towards 0.12 eV/Å. Atoms tagged 0 stayed where the potentials put them, and those tagged 2 moved as one body. The undoped stacks' and crystalline oxides' values were calculated beforehand in our DFT code, with the same PAW files. A threshold shift is the vacuum step of a blank, which is the same stack with a layer of HfO₂, less this stack's. The learned potential is poor for open 4f shells, so it melted Y in place of Dy, and only the DFT relaxation tells the two apart. There Dy is trivalent, with its 4f electrons held in the core, so their levels are left out of the gap.", "check_against_measurements": "This method missed its check: for six elements, differences between mean shifts were 0.32 V off, where 0.25 was allowed and predicting no change gives 0.44. That supports a large change's direction, and not its size. The other quantities are unchecked. Measured with Dy alone, in other stacks: about −0.25 V from a 1 nm cap, of which an unknown share reached the interface (Van Elshocht et al., Journal of Vacuum Science and Technology B 27, 209, 2009). No measured shift was compared for Na.", "limits": "There is no silicon channel, gate metal or fixed charge, and the layer was put at the interface by hand. The potentials have no explicit long-range electrostatics. PET-MAD's energies favour large dipoles more than r²SCAN's do, so it probably exaggerates differences between layers. The slab's free faces can set its gap. The melt's height is fixed by an assumed volume for each oxide, which the added thickness mostly repeats.", "note": "This is one small glass. Its step scatters from glass to glass by 0.6 to 1.2 V, depending on the layer, so only the mean of many is a prediction. A state's shares are as our DFT code divides it among the atoms, and another division would give other shares.", "caution": "Some of these results are doubtful; see the notes after them.", "zero_of_the_shifts": "The blank only adds HfO₂ to HfO₂, which should shift nothing, yet its vacuum step lies 0.26 ± 0.05 V from that of the stack with no layer, for an unknown cause. So the zero of these shifts is unsure by about that much, and those from the blank were mostly more negative than the measured ones.", "threshold_shift_of_all_cells_V": {"mean": -1.34, "standard_error": 0.082, "cells": 127, "mean_from_the_stack_with_no_layer": -1.087}, "r2SCAN": {"vacuum_step_hafnia_less_silica_eV": -1.666, "slab_gap_eV": 3.489, "highest_filled_state_shares": {"O": 0.94, "Si": 0.05, "Hf": 0.0, "Na": 0.01, "Dy": 0.0}, "lowest_empty_state_shares": {"O": 0.4, "Si": 0.0, "Hf": 0.6, "Na": 0.0, "Dy": 0.0}, "threshold_shift_V": 0.074, "largest_force_left_eV_per_angstrom": 0.113, "dopants": {"Dy": {"effective_coordination_number": 4.38, "oxygen_bond_angstrom": 2.19, "share_of_its_oxygens_on_Si": 0.33, "share_of_its_oxygens_on_Hf": 0.67}, "Na": {"effective_coordination_number": 3.92, "oxygen_bond_angstrom": 2.334, "share_of_its_oxygens_on_Si": 0.4, "share_of_its_oxygens_on_Hf": 0.6}}, "Si_O_Si_bridges": 45, "oxygens_on_one_Si": 6, "O_O_bonds": 0}, "structure_from_the_learned_potentials": {"cell_angstrom": [10.5, 10.5, 28.0], "elements": "O O O Si O Si O Si O O O Si Si O Si O Si O O Si O O O Si Si O O O Si Si O Si O Si O Si O Si O Si O O Si O Si O O O O Si O O O O O O O O O O Si O Si O Si O O O O O Si O O O O O Hf O Hf Hf Hf Hf O O O O Hf O O Hf O O Hf O O Hf O O Hf O O O Hf O O O O Hf O Hf Hf O O O Hf O Hf O Hf O Hf O O Hf O O O O O O O O O O Hf Hf O Hf O Hf O O Hf O O Na Na O Dy Na O O O Na Dy Na O Na", "tags": "00010110010111000001011011011100011010101001101101001010110000110101000111112111221121212222221222112111212122122211121211122221211211212212211211111111111111", "positions_angstrom": [[5.747, 2.725, 7.493], [1.735, 3.892, 5.525], [0.318, 4.396, 7.671], [6.038, 3.372, 8.926], [6.294, 5.914, 7.353], [5.572, 2.881, 11.588], [2.139, 4.136, 9.626], [0.259, 4.372, 6.044], [9.318, 0.576, 5.263], [8.316, 5.347, 12.198], [5.131, 6.697, 5.258], [9.63, 9.014, 11.253], [0.809, 4.94, 9.143], [0.825, 1.784, 12.311], [8.843, 1.992, 5.923], [10.344, 5.91, 5.64], [7.461, 5.685, 8.455], [9.013, 8.357, 5.903], [1.593, 8.544, 7.627], [6.603, 8.648, 11.063], [6.5, 4.325, 5.302], [5.54, 8.801, 9.826], [9.43, 0.026, 11.9], [5.953, 2.95, 5.904], [1.418, 8.109, 9.188], [6.399, 7.248, 12.016], [3.918, 0.04, 8.49], [10.101, 4.718, 10.227], [9.62, 4.397, 11.738], [4.201, 8.917, 8.897], [9.634, 3.344, 5.433], [9.035, 6.769, 6.105], [1.346, 0.962, 8.295], [3.546, 4.445, 10.443], [4.003, 0.107, 12.828], [6.416, 5.857, 5.724], [0.277, 8.905, 10.05], [2.049, 9.017, 6.144], [5.988, 1.901, 12.792], [10.226, 0.905, 8.326], [7.13, 6.254, 9.917], [4.352, 7.884, 7.596], [3.193, 3.701, 6.253], [1.116, 6.529, 9.135], [6.908, 5.793, 11.456], [0.735, 9.336, 5.287], [2.896, 8.492, 9.784], [3.51, 5.662, 11.405], [9.304, 1.963, 7.492], [5.536, 0.304, 13.133], [8.743, 6.346, 7.678], [9.842, 10.011, 7.599], [0.176, 4.651, 12.906], [4.4, 3.028, 5.34], [8.163, 8.664, 10.583], [3.531, 5.275, 6.734], [4.797, 4.359, 9.32], [3.945, 3.048, 11.38], [7.236, 1.981, 5.588], [2.794, 10.474, 6.252], [9.833, 9.723, 5.999], [7.792, 6.409, 5.15], [9.98, 1.491, 11.466], [6.001, 10.381, 14.627], [3.943, 6.858, 6.36], [9.966, 1.322, 9.852], [7.516, 4.09, 8.772], [10.07, 8.102, 12.473], [2.828, 7.73, 5.546], [3.059, 2.506, 7.375], [2.815, 0.906, 7.604], [6.46, 9.839, 12.131], [0.361, 7.701, 17.059], [2.175, 2.803, 19.163], [3.794, 8.23, 17.162], [8.02, 0.103, 17.628], [0.465, 5.568, 22.42], [4.044, 3.06, 17.16], [9.248, 3.838, 17.451], [0.654, 1.401, 18.705], [2.216, 8.232, 21.315], [7.464, 5.568, 22.42], [9.196, 3.564, 15.247], [0.196, 10.113, 18.097], [7.466, 6.821, 20.837], [5.495, 0.436, 18.522], [9.214, 8.232, 21.318], [5.731, 2.918, 19.215], [7.463, 4.097, 21.032], [5.711, 2.981, 21.322], [0.464, 9.347, 21.033], [9.213, 4.42, 22.847], [7.466, 0.316, 22.426], [7.462, 1.57, 20.844], [9.281, 9.461, 15.35], [0.464, 0.315, 22.427], [5.719, 9.669, 22.848], [2.214, 4.418, 22.85], [2.1, 3.951, 17.136], [7.346, 2.676, 17.149], [7.467, 9.349, 21.029], [5.772, 7.891, 19.258], [7.423, 6.615, 18.638], [9.061, 2.833, 11.811], [5.709, 1.613, 22.799], [8.742, 6.742, 14.718], [2.212, 6.861, 22.788], [0.401, 6.492, 18.677], [5.714, 6.864, 22.79], [3.963, 5.568, 22.418], [5.848, 4.046, 16.977], [3.961, 4.095, 21.03], [9.212, 9.667, 22.85], [9.216, 1.611, 22.799], [1.957, 9.125, 17.302], [7.508, 7.831, 17.138], [7.95, 5.052, 14.767], [2.212, 1.608, 22.801], [9.113, 9.021, 17.264], [5.712, 4.423, 22.844], [4.028, 1.707, 18.731], [9.128, 5.313, 18.943], [2.554, 0.471, 18.075], [2.212, 2.978, 21.325], [0.464, 6.82, 20.835], [3.964, 6.821, 20.835], [2.217, 9.666, 22.846], [7.752, 5.16, 16.85], [9.217, 6.862, 22.792], [9.225, 7.875, 19.158], [2.105, 7.969, 19.18], [0.464, 1.568, 20.843], [5.526, 5.613, 18.16], [2.515, 5.572, 18.298], [9.212, 2.98, 21.324], [4.0, 6.974, 18.678], [3.961, 1.569, 20.843], [5.717, 8.232, 21.316], [0.349, 5.041, 17.18], [3.966, 0.316, 22.426], [3.969, 9.348, 21.032], [9.268, 2.458, 19.068], [7.214, 1.438, 18.76], [0.464, 4.095, 21.033], [6.062, 4.453, 11.853], [5.84, 9.316, 17.098], [7.82, 0.996, 15.402], [2.24, 4.024, 15.186], [0.078, 7.989, 14.541], [2.725, 0.984, 11.329], [5.964, 4.601, 15.067], [6.187, 2.341, 10.174], [0.524, 2.51, 17.029], [7.495, 8.623, 14.068], [0.635, 3.044, 14.169], [3.86, 4.898, 13.507], [1.763, 9.2, 15.378], [3.781, 9.464, 14.673]]}, "structure_after_r2SCAN": {"cell_angstrom": [10.5, 10.5, 28.0], "elements": "O O O Si O Si O Si O O O Si Si O Si O Si O O Si O O O Si Si O O O Si Si O Si O Si O Si O Si O Si O O Si O Si O O O O Si O O O O O O O O O O Si O Si O Si O O O O O Si O O O O O Hf O Hf Hf Hf Hf O O O O Hf O O Hf O O Hf O O Hf O O Hf O O O Hf O O O O Hf O Hf Hf O O O Hf O Hf O Hf O Hf O O Hf O O O O O O O O O O Hf Hf O Hf O Hf O O Hf O O Na Na O Dy Na O O O Na Dy Na O Na", "tags": "00010110010111000001011011011100011010101001101101001010110000110101000111112111221121212222221222112111212122122211121211122221211211212212211211111111111111", "positions_angstrom": [[5.747, 2.725, 7.493], [1.735, 3.892, 5.525], [0.318, 4.396, 7.671], [6.034, 3.379, 8.922], [6.294, 5.914, 7.353], [5.535, 2.893, 11.586], [2.143, 4.166, 9.613], [0.259, 4.372, 6.044], [9.318, 0.576, 5.263], [8.286, 5.28, 12.097], [5.131, 6.697, 5.258], [9.58, 8.987, 11.114], [0.802, 4.945, 9.13], [0.841, 1.705, 12.226], [8.843, 1.992, 5.923], [10.344, 5.91, 5.64], [7.461, 5.685, 8.455], [9.013, 8.357, 5.903], [1.593, 8.544, 7.627], [6.611, 8.675, 10.981], [6.5, 4.325, 5.302], [5.518, 8.791, 9.79], [9.424, -0.042, 11.857], [5.953, 2.95, 5.904], [1.41, 8.11, 9.178], [6.433, 7.281, 11.974], [3.918, 0.04, 8.49], [10.07, 4.664, 10.163], [9.616, 4.369, 11.676], [4.18, 8.915, 8.886], [9.634, 3.344, 5.433], [9.035, 6.769, 6.105], [1.346, 0.962, 8.295], [3.549, 4.489, 10.416], [3.998, 0.051, 12.564], [6.416, 5.857, 5.724], [0.277, 8.968, 9.971], [2.049, 9.017, 6.144], [5.934, 1.892, 12.78], [10.226, 0.905, 8.326], [7.093, 6.274, 9.887], [4.352, 7.884, 7.596], [3.193, 3.701, 6.253], [1.073, 6.538, 9.146], [6.882, 5.806, 11.412], [0.735, 9.336, 5.287], [2.885, 8.476, 9.778], [3.529, 5.724, 11.356], [9.304, 1.963, 7.492], [5.487, 0.267, 13.01], [8.743, 6.346, 7.678], [9.842, 10.011, 7.599], [0.184, 4.676, 12.816], [4.4, 3.028, 5.34], [8.127, 8.713, 10.397], [3.531, 5.275, 6.734], [4.8, 4.377, 9.302], [3.918, 3.092, 11.358], [7.236, 1.981, 5.588], [2.794, 10.474, 6.252], [9.833, 9.723, 5.999], [7.792, 6.409, 5.15], [9.969, 1.428, 11.439], [5.876, 10.258, 14.489], [3.943, 6.858, 6.36], [9.924, 1.312, 9.833], [7.516, 4.09, 8.772], [9.936, 7.914, 12.207], [2.828, 7.73, 5.546], [3.059, 2.506, 7.375], [2.815, 0.906, 7.604], [6.509, 9.882, 12.027], [0.261, 7.517, 16.67], [2.062, 2.602, 18.773], [3.682, 8.03, 16.728], [7.962, -0.048, 17.243], [0.347, 5.373, 22.014], [3.922, 2.844, 16.794], [9.119, 3.693, 17.11], [0.533, 1.219, 18.277], [2.098, 8.038, 20.909], [7.346, 5.374, 22.014], [9.042, 3.456, 14.94], [0.105, 9.925, 17.711], [7.348, 6.626, 20.43], [5.399, 0.236, 18.146], [9.096, 8.037, 20.912], [5.607, 2.733, 18.807], [7.345, 3.902, 20.626], [5.594, 2.786, 20.916], [0.346, 9.152, 20.626], [9.095, 4.226, 22.441], [7.348, 0.122, 22.02], [7.344, 1.376, 20.438], [9.218, 9.256, 14.99], [0.347, 0.121, 22.02], [5.601, 9.474, 22.442], [2.096, 4.224, 22.444], [2.018, 3.792, 16.853], [7.231, 2.5, 16.765], [7.349, 9.155, 20.623], [5.65, 7.735, 18.86], [7.283, 6.459, 18.233], [9.086, 2.791, 11.822], [5.591, 1.418, 22.392], [8.588, 6.564, 14.502], [2.095, 6.666, 22.382], [0.291, 6.325, 18.296], [5.596, 6.669, 22.384], [3.845, 5.374, 22.012], [5.702, 3.848, 16.678], [3.843, 3.901, 20.624], [9.094, 9.473, 22.444], [9.098, 1.416, 22.392], [1.861, 8.946, 16.875], [7.364, 7.696, 16.753], [7.758, 4.901, 14.481], [2.094, 1.414, 22.395], [9.006, 8.844, 16.891], [5.594, 4.228, 22.438], [3.916, 1.476, 18.328], [9.02, 5.154, 18.587], [2.435, 0.308, 17.61], [2.094, 2.784, 20.919], [0.346, 6.625, 20.429], [3.847, 6.626, 20.429], [2.099, 9.472, 22.439], [7.582, 4.994, 16.571], [9.099, 6.667, 22.386], [9.107, 7.702, 18.76], [1.999, 7.822, 18.777], [0.346, 1.374, 20.437], [5.369, 5.444, 17.817], [2.397, 5.41, 17.981], [9.094, 2.786, 20.918], [3.888, 6.827, 18.284], [3.843, 1.375, 20.437], [5.599, 8.038, 20.91], [0.245, 4.857, 16.839], [3.849, 0.121, 22.02], [3.851, 9.154, 20.626], [9.165, 2.282, 18.678], [7.106, 1.254, 18.356], [0.346, 3.901, 20.627], [6.042, 4.468, 11.849], [5.69, 9.195, 16.618], [7.839, 0.856, 15.039], [2.203, 3.949, 14.926], [-0.018, 7.702, 14.236], [2.698, 1.014, 11.164], [5.77, 4.477, 14.801], [6.162, 2.355, 10.178], [0.427, 2.346, 16.605], [7.355, 8.459, 13.946], [0.549, 2.967, 14.033], [3.777, 4.799, 13.425], [1.673, 8.961, 14.96], [3.648, 9.014, 14.097]]}, "notes_on_the_results": {"known_limit": "Where our DFT code holds a lanthanide's 4f shell in the core, it uses pslibrary's PAW files with an added f projector. That projector was set by agreement with VASP, so a repeat in VASP isn't wholly independent. "}, "run_times": ["melt and quench of 2 cells with the learned potential PET-MAD, 64 runs (158 atoms): 2,603 to 5,170 s each on 4 vCPUs (AMD EPYC, Intel Xeon).", "r²SCAN relaxation in our DFT code, 127 runs (158 atoms): 119 to 779 s each on 16 vCPUs (AMD EPYC, Intel Xeon).", "HSE06 single point in our DFT code, 4 runs (158 atoms): 431 to 1,361 s each on 16 vCPUs (AMD EPYC, Intel Xeon)."]}